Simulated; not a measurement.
{"formula": "ZrO2", "space_group": "Pbca", "property": "point defect", "of": {"defect": "F on O's site", "site": ["O", "8c", 0.1277, 0.7104, 0.3742]}, "method": {"name": "DD-RSH-CAM supercell at one k-point, with the atoms held where r²SCAN left them after a search in PBEsol, and corrected for its size", "program": "VASP 6.6.1, with our DFT code for the band gap and the permittivities, and pydefect 0.10.1 for the correction", "known_error": "Seventeen donors' levels were 0.19 eV from measured ones on average, but the six deeper than 0.1 eV were 0.4 off and the worst 1.7."}, "notes": ["Charges from +1 to −1 were calculated, in a supercell of 96 atoms whose images lie 10.5 Å apart. There, at one mean-value k-point, away from Γ, VASP relaxed eleven defect structures with PBEsol, and then, with r²SCAN, the best at each charge that the defect held. A relaxation stops, often at its first step in the second functional, once it is predicted to gain under 4 meV more in the first or 8 meV in the second, and that gain is counted. One that runs out of steps may have up to 50 meV left. The size correction (after Kumagai and Oba) uses a static permittivity of 22 to 28 by axis. Of two sites it is on the one that is lowest at a charge of +1, by 0.43 eV in PBEsol. Its other charges were started only there, and on another site its levels may differ.", "The remaining notes are on the crystal's structure and ground state.", "The gap in r²SCAN is typically 20 to 30% too narrow, by our tests."], "caution": "Some of these results are doubtful; see the notes after them.", "values": {"stable_charges": null, "transition_levels": null}, "structure": {"cell": {"a": 5.099, "b": 10.092, "c": 5.27}, "sites": [["Zr", "8c", 0.247, 0.1156, 0.0342], ["O", "8c", 0.0021, 0.0222, 0.7388], ["O", "8c", 0.1277, 0.7104, 0.3742]], "relaxed_in": "r²SCAN", "starting_structure": "a calculated one from the Materials Project"}, "ground_state": {"method": "r²SCAN", "program": "our DFT code", "energy_above_hull_meV_per_atom": 13, "magnetic_order": "none"}, "notes_on_the_results": {"notes": ["VASP then ran DD-RSH-CAM on two of the defect's structures and on the perfect cell, with the atoms held. Those are the states that were stable in r²SCAN or might become so, and the hybrid hasn't tested any other charge. The valence-band top is the perfect cell's highest level, moved by r²SCAN's step from its k-point to the true top, and the gap of 6.3 eV is DD-RSH-CAM's by our DFT code. DD-RSH-CAM's share of exact exchange falls from 100% at short range to 20% at long range, which is the inverse of the crystal's electronic permittivity, and is half way between at 0.3 Å. Where a band edge is made of d levels whose shell isn't full, DD-RSH-CAM's gap can be far too wide: by 1 to 3 eV in the monoxides from MnO to NiO (Liu et al., 2020, J. Phys.: Condens. Matter 32, 015502). In our tests it is 0.7 eV too wide in TiO₂, whose shell is empty, and in LiCoO₂, whose cobalt has no moment, it is 6.5 eV where HSE06 gives 4.2.", "Its levels in DD-RSH-CAM aren't settled, since at a charge of 0 a carrier has a wide orbital, which in so small a cell gains up to 0.3 eV too much by exchange with itself.", "Counting from the valence-band top, the study from r²SCAN's energies, in HSE06's gap of 5.4 eV, has (+1/0) at 5.02 eV. That puts (+1/0) 0.36 eV below HSE06's conduction-band bottom. That study's energy at a charge of 0 isn't plain r²SCAN's, whose self-interaction tends to spread a carrier. The trapped electron's energy is taken from its orbital, as calculated in the same structure without that carrier. Not all of that study's levels are settled.", "These further numbers aren't settled. By DD-RSH-CAM's own states, at +1 and 0, (+1/0) lies 0.39 eV below the conduction-band bottom. The energy of so spread an electron depends on the cell. At its one k-point, the perfect crystal's lowest empty level lies 0.11 eV above the conduction-band bottom, and the electron gains up to 0.34 eV by exchange with itself.", "The remaining notes are on the crystal's structure and ground state.", "The crystal lies 13 meV per atom above another structure of this formula, a measured one (COD 2300296) in space group P2_1/c."]}, "run_times": {"this_property": ["Our DFT code, r²SCAN DFPT permittivity and Born charges with their ground state (24 atoms, 48 k-points, further k-points of its own for the field's response): 17 s on 16 vCPUs (AMD EPYC).", "Our DFT code, RPA@r²SCAN dielectric matrix at one q-point with its ground state (24 atoms, 4 k-points, 1,131 empty bands, 150 eV screening cutoff): 21 s on 16 vCPUs (AMD EPYC).", "Our DFT code, DD-RSH-CAM single point (24 atoms, 18 k-points): 45 s on 16 vCPUs (AMD EPYC).", "Our DFT code, DD-RSH-CAM's screened stand-in single point with band energies (24 atoms, 18 k-points, bands at 3 k-points): 81 s on 16 vCPUs (AMD EPYC).", "Our DFT code, r²SCAN single point (24 atoms, 48 k-points): 15 s on 4 vCPUs (AMD EPYC).", "Our DFT code, HSE06 single point with band energies (24 atoms, 18 k-points, bands at 3 k-points): 66 s on 16 vCPUs (AMD EPYC).", "Our DFT code, r²SCAN single point with band energies (24 atoms, 64 k-points, bands at 4 k-points): 18 s on 4 vCPUs (AMD EPYC).", "Our DFT code, r²SCAN DFPT Γ-point phonons, permittivity and Born charges with their ground state (24 atoms, 48 k-points, further k-points of its own for the field's response): 71 s on 16 vCPUs (AMD EPYC).", "pydefect, finite-size charge corrections, 18 runs: 2 to 3 s each on 4 vCPUs (AMD EPYC), summing to 39 s.", "Its runs, timed or not, include those on the perfect crystal, and the semilocal search for the defect's structures."]}}